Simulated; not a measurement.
{"formula": "CrPd2Si3", "space_group": "Pmc2_1", "property": "orbital make-up of the electronic states", "method": {"name": "r²SCAN, with Löwdin's projections of the states", "program": "our DFT code", "known_error": "In our tests on 61 crystals, our DFT code and VASP agreed within 0.05 eV on a centre and 1 point on a share nine times in ten, but another choice of orbitals often changes a share by 10 to 60% of itself, and typically moves a centre by 0.1 eV, or by 0.3 for an early metal's d and 0.7 for a metal's p."}, "notes": ["Our DFT code projects the states on free atoms' orbitals, made orthogonal by Löwdin's method, and our own script averages over energy, so counts and shares are approximate.", "A shell's centre is the mean energy of the middle 80% of its filled states, over all its element's atoms, and its marks are the means around their 10% and 90% points. Its count includes its share of the bonds, so a formally empty shell has one too.", "Energies are from the Fermi level, and states are counted down to −12 eV, or −17 for Cr 3d and Si 3p. A shell may have gaps between its marks, so its centre is a mean and needn't be a level. Weight in a distant band can pull a mark far out, and the centre too.", "Densities of states are of both spins, and are converged to about 5%, except beside narrow peaks and in dips. Those at the Fermi level are averaged over about 0.1 eV, so beside a steep edge they take in its tail.", "The rest of the states lies in shells that aren't named, such as most elements' outer s, or in no orbital, as between the atoms. Most metals' empty p shells aren't projected on, so their neighbours' counts and shares take in part of that weight.", "The remaining notes are on the crystal's structure and ground state.", "r²SCAN puts the magnetic metals Cr, Fe and Co too low in energy beside many of their compounds, so one that has been made can seem unstable, most of all where that element is among its competing phases.", "r²SCAN can give a metal moments that are too large, or that the real one lacks, and can choose the wrong order."], "caution": "The crystal's structure or ground state is in some doubt; see the notes after the results.", "structure": {"cell": {"a": 3.334, "b": 9.035, "c": 5.449}, "sites": [["Cr", "2a", 0, 0.1086, 0], ["Pd", "2a", 0, 0.1986, 0.4993], ["Pd", "2b", 0.5, 0.4608, 0.4903], ["Si", "2a", 0, 0.3657, 0.1592], ["Si", "2b", 0.5, 0.0394, 0.3], ["Si", "2b", 0.5, 0.2754, 0.8247]], "relaxed_in": "r²SCAN", "starting_structure": "a guess, made by putting other elements into a known structure and scaling its cell"}, "values": {"filled_shells": {"Cr 3d": {"electrons_per_atom": 5.5, "centre_eV": -2.33, "lower_mark_eV": -5.8, "upper_mark_eV": -0.8}, "Pd 4d": {"electrons_per_atom": 9.2, "centre_eV": -4.4, "lower_mark_eV": -6.6, "upper_mark_eV": -2.4}, "Si 3p": {"electrons_per_atom": 2.7, "centre_eV": -4.47, "lower_mark_eV": -8.6, "upper_mark_eV": -1.3}}, "states_at_the_fermi_level_per_eV_per_atom": 0.19, "mean_states_per_eV_per_atom_in_ranges_from_the_fermi_level": {"−1.5 to 0 eV": 0.38, "−0.3 to 0 eV": 0.16, "0 to 0.3 eV": 0.26, "0 to 1.5 eV": 0.45}, "shares_at_the_fermi_level_percent": {"Si 3p": 34, "Cr 3d": 33, "Pd 4d": 21, "the rest": 12}, "states_at_the_fermi_level_per_eV_per_atom_of_its_element": {"Cr 3d": 0.38, "Pd 4d": 0.12, "Si 3p": 0.13}}, "ground_state": {"method": "r²SCAN", "program": "our DFT code", "energy_above_hull_meV_per_atom": 90, "magnetic_order": "antiferromagnetic"}, "notes_on_the_results": {"notes": ["Within 1.5 eV of the Fermi level the density of states, per eV and atom and averaged over about 0.1 eV, is highest (0.74) at +0.75 eV. Within 1.5 eV of the Fermi level it is lowest (0.14) at −0.20 eV.", "The remaining notes are on the crystal's structure and ground state.", "Against the structure on which the magnetic orders were first compared, the lowest one's relaxation strains the crystal by up to 1.8% and shifts atoms by up to 0.05 Å."]}, "run_times": {"this_property": ["Our DFT code, r²SCAN single point with density of states (24 atoms, 168 k-points, 960-point k-mesh for the density of states, spin-polarised): 3.5 min on 16 vCPUs (AMD EPYC)."]}}